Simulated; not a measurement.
{"material": "amorphous Al₅₉Si₂₆Zr₁₅ oxide", "family": "amorphous high-κ oxides", "design": {"base": "Al", "second": "Si", "second_percent": 26, "third": "Zr", "third_percent": 15, "fourth": null, "fourth_percent": 0, "nitrogen": 0}, "nominal_atomic_percent": {"Al": 21.81, "O": 63.03, "Si": 9.61, "Zr": 5.55}, "method": "One cell of this glass, which learned potentials quenched from the melt and DFT then relaxed. One cell's values scatter about the glass's. Springs kept the hot anions from pairing. So fast a quench leaves more disorder than a real glass has, and the composition may really crystallise or unmix. VASP then calculated the cells in r²SCAN+rVV10 at one k-point, without spin. A cell counts as relaxed if no force is over 0.15 eV/Å. A learned potential proposes how the ions follow a strain or a field, and directions in which it slides are pinned. That can leave one cell's modulus a fifth too high. The moduli are Voigt's averages, an upper bound. Neighbours are counted within 1.32 times the cation's usual distance to its three nearest anions, and their means are over the cations. The mean bond length averages each kind of bond's median. The formation energy is from the elements' crystals and molecules, whose runs had their own cutoff and k-meshes, with no correction. The electrons' responses are plain r²SCAN's. The spectrum is of independent electrons on a finer mesh, with the empty bands raised by HSE06's shift. Tauc's line is fitted where α is 30,000 to 200,000 per cm, and no gap is given where it ends well below the cells' lowest transitions. The index is at 633 nm, from ε∞ in a finite field, with that spectrum's dispersion.", "check_against_measurements": {"summary": "Against measurements on dense films and bulk glasses of oxides and oxynitrides, this method's mean error, and its root-mean-square error in a change, were: density 1% low and 5% (45 cases); Young's modulus 18% low and 21% (29 cases); index 1% high and 3% (34 cases); dielectric constant κ 3% low and 37% (76 cases); Tauc gap 13% low and 23% (31 cases, and 1 with no value). Over amorphous materials of all sorts, they were 1% high and 2% for 50 bond lengths, and 1% high and 13% for 53 coordination numbers. No formation energy or thermal conductivity was compared.", "properties": {"density": {"bar": "met", "least_change_taken_as_resolved": "12%"}, "Young's modulus": {"bar": "missed, with an error in a change of 21% (23% among films), against a bar of 11% and 64% for predicting no change", "least_change_taken_as_resolved": "26%"}, "refractive index": {"bar": "missed, with an error in a change of 4.1% among films, against a bar of 3.5% and 19% for predicting no change", "least_change_taken_as_resolved": "7%"}, "dielectric constant κ": {"bar": "missed, with an error in a change of 37% (45% among films), against a bar of 15% and 90% for predicting no change", "least_change_taken_as_resolved": "57%"}, "Tauc gap": {"bar": "missed, with an error in a change of 23%, against a bar of 9% and 39% for predicting no change", "least_change_taken_as_resolved": "26%"}, "mean bond length": {"bar": "missed, with an error in a change of 2.7% among films, against a bar of 2% and 22% for predicting no change", "least_change_taken_as_resolved": "4%"}, "mean coordination number": {"bar": "missed, with an error in a change of 13% (15% among films), against a bar of 10% and 69% for predicting no change", "least_change_taken_as_resolved": "17%"}}}, "atoms_in_the_cell": {"Al": 22, "O": 63, "Si": 9, "Zr": 6}, "density_g_per_cm3": 3.444, "youngs_modulus_gpa": 141.139, "mean_coordination": 4.811, "mean_bond_length_angstrom": 1.86, "formation_energy_ev_per_atom": -3.21, "static_dielectric_constant": 9.125, "refractive_index": 1.736, "tauc_gap_ev": 5.598, "bulk_modulus_gpa": 111.219, "shear_modulus_gpa": 54.769, "electronic_dielectric_constant": 2.957, "hse06_gap_between_levels_at_gamma_ev": 5.414, "failures": [], "structure_from_the_learned_potential": {"cubic_cell_side_angstrom": 10.526, "positions_angstrom": {"Al": [[1.402, 0.62, 2.415], [8.713, 0.123, 2.372], [10.456, 10.506, 5.158], [6.407, 7.537, 9.497], [8.205, 8.583, 4.296], [4.223, 0.683, 2.188], [2.712, 8.645, 6.34], [7.935, 1.633, 9.897], [8.694, 9.3, 0.008], [2.856, 1.896, 10.179], [0.923, 4.427, 10.322], [3.472, 4.447, 8.812], [3.365, 7.595, 9.661], [5.449, 7.832, 4.962], [0.922, 9.386, 9.135], [9.418, 1.255, 7.494], [3.754, 5.481, 0.8], [7.197, 5.538, 7.733], [4.891, 4.847, 6.051], [1.997, 5.982, 7.386], [4.539, 2.288, 4.84], [9.088, 6.812, 2.165]], "O": [[6.757, 8.884, 5.36], [3.883, 1.125, 3.793], [1.131, 2.686, 0.046], [1.36, 3.784, 3.319], [6.08, 4.212, 7.234], [9.229, 8.285, 1.274], [7.943, 3.275, 0.334], [3.778, 8.332, 5.005], [6.538, 7.176, 7.711], [10.523, 6.0, 2.644], [5.462, 7.5, 3.158], [7.89, 0.645, 8.292], [6.636, 3.39, 2.733], [2.719, 2.852, 8.539], [1.533, 0.67, 9.313], [2.501, 6.254, 3.405], [4.79, 8.641, 9.229], [0.756, 1.295, 4.038], [2.394, 2.689, 5.514], [10.493, 0.846, 1.393], [5.172, 5.053, 1.736], [0.012, 8.47, 7.943], [0.535, 1.068, 6.72], [10.056, 10.152, 9.831], [9.527, 9.733, 3.781], [2.807, 7.506, 7.679], [4.48, 1.963, 6.614], [8.004, 6.954, 3.581], [9.645, 1.983, 9.26], [7.319, 5.591, 9.559], [1.998, 8.518, 10.047], [8.992, 10.498, 6.25], [1.033, 9.016, 5.674], [4.805, 4.009, 4.534], [6.361, 2.369, 9.306], [2.742, 1.145, 1.333], [3.46, 4.992, 7.051], [8.461, 1.591, 3.296], [1.879, 9.518, 2.804], [9.859, 5.06, 10.328], [9.042, 7.985, 5.881], [5.792, 6.158, 5.271], [4.666, 9.514, 2.042], [7.801, 8.632, 9.204], [3.91, 3.606, 10.461], [3.534, 7.233, 1.026], [5.798, 10.293, 7.494], [0.755, 6.451, 6.287], [7.957, 5.545, 1.567], [10.435, 3.569, 5.472], [1.751, 5.169, 8.946], [3.213, 10.018, 7.34], [7.258, 9.453, 2.788], [4.088, 0.788, 9.336], [7.988, 3.985, 4.611], [8.447, 2.626, 6.815], [1.982, 5.044, 1.15], [4.19, 5.944, 9.587], [8.688, 5.215, 6.885], [6.394, 1.913, 5.01], [6.402, 7.879, 0.712], [5.465, 1.503, 1.341], [8.023, 0.337, 0.644]], "Si": [[1.41, 5.301, 2.712], [6.048, 8.636, 2.059], [7.393, 2.562, 3.905], [0.225, 1.23, 10.269], [8.329, 4.856, 0.14], [4.508, 10.06, 8.454], [0.018, 7.87, 6.453], [1.083, 2.851, 4.598], [8.945, 3.948, 5.966]], "Zr": [[6.437, 5.398, 3.336], [5.83, 3.227, 0.758], [6.38, 1.988, 7.333], [3.142, 8.082, 2.811], [2.5, 1.511, 7.205], [7.662, 9.223, 7.235]]}}, "structure_relaxed_by_dft": {"cubic_cell_side_angstrom": 10.501, "positions_angstrom": {"Al": [[1.393, 0.616, 2.408], [8.697, 0.148, 2.371], [10.437, 10.487, 5.143], [6.373, 7.521, 9.473], [8.187, 8.58, 4.275], [4.217, 0.679, 2.177], [2.703, 8.618, 6.326], [7.908, 1.626, 9.875], [8.671, 9.267, 0.014], [2.851, 1.907, 10.16], [0.922, 4.428, 10.296], [3.484, 4.435, 8.78], [3.349, 7.573, 9.64], [5.438, 7.822, 4.956], [0.905, 9.369, 9.106], [9.401, 1.253, 7.474], [3.745, 5.462, 0.795], [7.18, 5.529, 7.713], [4.879, 4.84, 6.027], [1.992, 5.959, 7.361], [4.471, 2.286, 4.851], [9.068, 6.778, 2.162]], "O": [[6.742, 8.879, 5.341], [3.885, 1.095, 3.789], [1.124, 2.687, 0.046], [1.389, 3.75, 3.298], [6.066, 4.205, 7.212], [9.221, 8.236, 1.256], [7.943, 3.253, 0.344], [3.767, 8.315, 4.993], [6.518, 7.163, 7.687], [10.478, 5.931, 2.65], [5.444, 7.489, 3.152], [7.873, 0.645, 8.275], [6.627, 3.387, 2.724], [2.705, 2.857, 8.521], [1.522, 0.672, 9.275], [2.486, 6.236, 3.42], [4.778, 8.616, 9.215], [0.76, 1.288, 4.03], [2.429, 2.66, 5.49], [10.457, 0.855, 1.395], [5.156, 5.042, 1.732], [10.484, 8.444, 7.928], [0.537, 1.077, 6.691], [10.024, 10.135, 9.81], [9.515, 9.716, 3.763], [2.798, 7.483, 7.665], [4.465, 1.944, 6.623], [7.985, 6.947, 3.571], [9.619, 1.987, 9.23], [7.286, 5.557, 9.535], [1.994, 8.517, 10.014], [8.971, 10.478, 6.227], [1.029, 8.999, 5.672], [4.786, 3.995, 4.519], [6.346, 2.38, 9.281], [2.733, 1.147, 1.33], [3.451, 4.98, 7.023], [8.456, 1.597, 3.321], [1.866, 9.492, 2.799], [9.836, 5.058, 10.286], [9.014, 7.965, 5.853], [5.779, 6.149, 5.26], [4.648, 9.491, 2.015], [7.772, 8.614, 9.186], [3.893, 3.599, 10.443], [3.51, 7.209, 1.022], [5.791, 10.27, 7.481], [0.749, 6.428, 6.263], [7.929, 5.524, 1.561], [10.438, 3.577, 5.46], [1.758, 5.164, 8.926], [3.212, 9.983, 7.326], [7.242, 9.444, 2.78], [4.072, 0.793, 9.315], [7.973, 3.992, 4.61], [8.439, 2.622, 6.788], [1.977, 5.033, 1.147], [4.195, 5.93, 9.558], [8.686, 5.213, 6.89], [6.364, 1.924, 5.013], [6.388, 7.853, 0.71], [5.459, 1.497, 1.33], [8.0, 0.33, 0.649]], "Si": [[1.41, 5.273, 2.709], [6.034, 8.621, 2.05], [7.371, 2.568, 3.909], [0.217, 1.235, 10.242], [8.309, 4.837, 0.135], [4.502, 10.037, 8.439], [0.009, 7.846, 6.433], [1.103, 2.837, 4.59], [8.943, 3.951, 5.956]], "Zr": [[6.422, 5.391, 3.332], [5.824, 3.228, 0.757], [6.376, 1.978, 7.303], [3.138, 8.058, 2.809], [2.497, 1.489, 7.216], [7.652, 9.196, 7.218]]}}, "run_times": ["melt and quench on the learned potential PET-MAD-S 1.6 (with VASP's single points, to correct its pressure), 6 runs (100 to 103 atoms): 5,794 to 6,990 s each on 4 vCPUs (AMD EPYC, Intel Xeon).", "r²SCAN+rVV10 relaxation in VASP, 6 runs (100 to 103 atoms): 256 to 338 s each on 16 vCPUs (AMD EPYC, Intel Xeon).", "r²SCAN response to a field in VASP, 4 runs (100 to 103 atoms): 461 to 1,028 s each on 16 vCPUs (AMD EPYC, Intel Xeon).", "r²SCAN+rVV10 force constants in VASP, 4 runs (100 to 103 atoms): 393 to 672 s each on 16 vCPUs (AMD EPYC).", "r²SCAN+rVV10 elastic constants in VASP, 6 runs (100 to 103 atoms): 637 to 1,025 s each on 16 vCPUs (AMD EPYC, Intel Xeon).", "HSE06 levels in VASP, 4 runs (100 to 103 atoms): 137 to 167 s each on 16 vCPUs (AMD EPYC).", "r²SCAN optical spectrum in VASP, 4 runs (100 to 103 atoms): 343 to 718 s each on 16 vCPUs (AMD EPYC, Intel Xeon)."]}